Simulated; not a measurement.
{"formula": "Ni9Rh2Cu", "space_group": "P4/mmm", "property": "magnetocrystalline anisotropy and orbital moments", "method": {"name": "r²SCAN with spin–orbit coupling, in the projected form, by second variation, summed by tetrahedra, without the spins' canting", "program": "dft", "known_error": "On 20 ferromagnetic metals in our tests, given their measured structures and orders, it had the measured easy direction for 16 and the anisotropy constant within a factor of two for 10, but another order can reverse its sign. r²SCAN has no unique form for spins that can tilt. On 60 random magnets with small cells, in the DFT code but with smearing, older PAW data and coarser k-meshes, the spin–orbit part in its multicollinear form, which we trust less, differed from the projected form's by a median of 21%, and had the other sign for 6."}, "notes": ["The anisotropy is for 0 K, and includes the dipolar energy. We haven't tested the orbital moments against measurements.", "An element's sites are numbered as they come in the structure.", "The remaining notes are on the crystal's structure and ground state.", "r²SCAN can give a metal moments that are too large, or that the real one lacks, and can choose the wrong order."], "caution": "The crystal's structure or ground state is in some doubt; see the notes after the results.", "values": {"anisotropy_constant_MJ_per_m3": -0.69, "anisotropy_energy_meV_per_magnetic_atom": -0.053, "easy_plane_at_right_angles_to": "c", "direction_is_clear_of_the_k_point_error": true, "field_that_turns_it_out_of_the_plane_T": 2.3, "spin_magnetisation_T": 0.77, "orbital_moments_μB": {"spins along c": {"Ni1": 0.052, "Ni2": 0.063, "Ni3": 0.057, "Ni4": 0.051, "Rh": 0.07, "Cu": 0.001}, "spins along a": {"Ni1": 0.055, "Ni2": 0.058, "Ni3": 0.063, "Ni4": 0.051, "Rh": 0.076, "Cu": 0.002}}}, "structure": {"cell": {"a": 3.565, "c": 10.635}, "sites": [["Ni", "1a", 0, 0, 0], ["Ni", "2e", 0, 0.5, 0.5], ["Ni", "2g", 0, 0, 0.3326], ["Ni", "4i", 0, 0.5, 0.1617], ["Rh", "2h", 0.5, 0.5, 0.3279], ["Cu", "1c", 0.5, 0.5, 0]], "relaxed_in": "r²SCAN", "starting_structure": "a calculated one from the Alexandria database"}, "ground_state": {"method": "r²SCAN", "program": "dft", "energy_above_hull_meV_per_atom": 21, "magnetic_order": "ferromagnetic"}, "notes_on_the_results": {"notes": ["Spin–orbit coupling is added to the collinear state by second variation. In r²SCAN the spin moments within atomic spheres are Ni1 0.71, Ni2 0.96, Ni3 0.93, Ni4 0.82, Rh 0.90 μB. The magnetic atoms are taken to be those of Ni1, Ni2, Ni3, Ni4 and Rh.", "The spins lie in the plane at right angles to c. Along c they cost 0.053 meV per magnetic atom more, so K = −0.69 MJ/m³, to within about 0.05 from the k-points and how they are summed.", "In meV per magnetic atom, the energy along a less that along c is made of −0.045 from spin–orbit coupling in second variation with smearing, −0.007 from removing the smearing and −0.001 from the dipolar fields between the atoms (without a sample's shape). Half the change in each element's spin–orbit energy is Ni +0.023, Rh −0.066, Cu +0.001. That splits what two elements cause together equally between them, and would add up to the first part if second order were exact.", "Orbital moments are means over a site's atoms, projected on orthogonalised (Löwdin) atomic orbitals, in second variation, and positive where parallel to the atom's spin.", "As a magnet it has no easy axis, and so no magnetic hardness.", "The dipolar part is summed over the spin density of the run without spin–orbit coupling. It leaves out each atom's field on itself, taking an atom to be all the points that lie nearest to it.", "In its projected form, r²SCAN sees the spin density only along the direction that is being tested, so a tilt of the spins away from that direction has no exchange field. Symmetry lets the spins cant when they lie along some of these directions. The projected form leaves out the energy of that canting, which can exceed the whole anisotropy, and reverse its sign.", "The finest k-mesh has 7,776 points. The directions' energies are summed on it by tetrahedra, which have no smearing but converge more slowly with the k-mesh. The density, the spin and orbital moments and the elements' shares have a Gaussian smearing of 0.1 eV. The PAW data and the cutoff, of 528 eV, are the defaults of the DFT code.", "The remaining notes are on the crystal's structure and ground state.", "The ground state leaves out spin–orbit coupling, which is strong on Rh, and can change or remove the moments, and with them the order and any gap."]}, "run_times": {"this_property": ["r²SCAN single point (12 atoms, 288 k-points, spin-polarised): 31 s on 4 vCPUs (Intel Xeon).", "NumPy and SciPy, dipolar sum over the spin density: 5 s on 4 vCPUs (Intel Xeon).", "r²SCAN single point with force-theorem magnetic anisotropy, continued from the converged state, 2 runs (12 atoms, 288 k-points, spin-polarised): 3.2 min (2,304-point k-mesh for the non-self-consistent bands) and 7.0 min (7,776-point k-mesh for the non-self-consistent bands) on 4 vCPUs (Intel Xeon).", "Together these used 43 vCPU-minutes."]}}